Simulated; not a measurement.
{"material": "TiMn₂ on AlGaN₂(0001)", "family": "contacts to nitride semiconductors", "design": {"semiconductor": "AlGaN2", "face": "(0001)", "contact": "TiMn2"}, "method": "Our DFT code. The contact is strained by up to 7% to fit the semiconductor's face, in up to eight orientations. For each, the learned potential PET-MAD searches where the two crystals end and how their outer atoms lie. Cells are ranked by its interface energy plus its energy for straining 1 nm of the contact. The lowest four, of those within 0.4 J/m² of the lowest, are relaxed in r²SCAN with PAW at 480 eV. Each alternates semiconductor and contact, with no vacuum and two interfaces, which are searched separately. Unless the face is polar, its barrier is the mean of the two. The electrostatic potential in the semiconductor's middle places the bulk's HSE06 band edges against r²SCAN's Fermi level, and the result is the mean over the cells. A cell's k-mesh is shifted to leave out the zone's centre and its other high-symmetry points, so that r²SCAN's narrow gap holds the Fermi level back less. VASP supplied the edges' small steps from the k-mesh to the true extrema, and the valence edge's rise by spin–orbit coupling.", "check_against_measurements": {"summary": "This method failed its comparison with measurements on such contacts. Against published electron barriers of 13 contacts on GaN and AlN, it was 1.16 eV off (root mean square), though studies of n-type and p-type layers differ by more than that among themselves. Within one study, the difference between two contacts was 1.00 eV off, which is worse than the 0.42 eV of predicting none. AlGaN₂, BN, most compounds and interface energies are unchecked. That comparison came before the search was made to favour stoichiometric faces, and a rerun of most of its cases was still worse than predicting none. The calculated gaps of GaN and AlN are 3.15 and 5.61 eV, against a measured 3.43 (Liu et al., MRS Proceedings) and 6.02 (Physical Review B 82, 075208, 2010). So these values are this method's, and aren't known to be a real contact's.", "properties": {}}, "no_result": "1 of its 1 cells gave no result, as their electrons didn't reach self-consistency, their distances or energies were impossible, or their runs were lost.", "run_times": ["structure search with the learned potential PET-MAD (200 atoms): 985 s on 16 vCPUs (AMD EPYC)."]}